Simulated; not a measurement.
{"formula": "Hf3Cu4Ge2", "space_group": "P-62m", "property": "vacancy", "of": {"defect": "Cu vacancy", "site": ["Cu", "1a", 0, 0, 0], "charge": 0}, "method": {"name": "r²SCAN supercell, relaxed in a fixed cell", "program": "dft", "known_error": "In 25 pure metals the vacancy's energy was 0.3 eV from the measured one on average and up to 1.1 eV off; no alloy or metallic compound was checked, and of magnetic compounds only two oxides, whose O vacancies were 0.3 and 0.9 eV too high."}, "notes": ["It is in a supercell of 54 atoms that repeats every 10.2 Å.", "In the compound the chemical potential of Cu is at most its element's, and wherever it is lower, the vacancy costs less by as much.", "An element's sites are numbered in the order in which the structure lists them.", "The values leave out spin–orbit coupling."], "values": {"formation_energy_with_its_atom_put_in_its_element_eV": 1.09, "the_same_with_no_atom_moved_eV": 1.46, "element_as": "fcc Cu (space group Fm-3m)", "change_of_net_moment_muB": 0.0}, "structure": {"cell": {"a": 6.338, "c": 3.981}, "sites": [["Hf", "3f", 0.4102, 0, 0], ["Cu", "1a", 0, 0, 0], ["Cu", "3g", 0.7607, 0, 0.5], ["Ge", "2d", "1/3", "2/3", 0.5]], "relaxed_in": "r²SCAN", "starting_structure": "a calculated one from the Materials Project"}, "ground_state": {"method": "r²SCAN", "program": "dft", "energy_above_hull_meV_per_atom": 0, "magnetic_order": "none"}, "notes_on_the_results": {"notes": ["Of the sites that DFT relaxed, the cheapest is Cu1.", "Relaxing moves the nearest atoms: 6 Cu by 0.02 Å inwards; 3 Hf by 0.26 Å inwards.", "A learned potential (PET-OMat) gave DFT its first guesses, and found no other low minimum by pushing the atoms around this vacancy. Also relaxed: Cu2, 0.65 eV higher (its largest move is Cu's 0.06 Å). That comparison is only on the relaxation's coarser k-points."]}, "run_times": {"this_property": ["The learned potential PET-OMat, relaxations of a supercell with a vacancy (53 atoms, 2 defect positions): 42 s on 16 vCPUs (AMD EPYC).", "r²SCAN relaxation in a fixed cell, 3 runs (3×3×3 k-mesh, 4 steps): from 39 s to 78 s (both of those: 53 atoms) on 16 vCPUs (AMD EPYC), summing to 2.6 min.", "r²SCAN single point, 7 runs (53 atoms): from 30 s (3×3×3 k-mesh) to 2.0 min (243 k-points) on 16 vCPUs (AMD EPYC), summing to 10 min.", "r²SCAN single point, 2 runs (9 atoms): 20 s (162 k-points) and 56 s (1,458 k-points) on 4 vCPUs (AMD EPYC).", "Together these used 3.6 vCPU-hours.", "Its runs, timed or not, include those on the perfect crystal, but not any shared ones behind its element's energy."]}}